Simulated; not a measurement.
{"formula": "Zn13Ga3", "space_group": "Amm2", "property": "orbital make-up of the electronic states", "method": {"name": "r²SCAN, with Löwdin's projections of the states", "program": "our DFT code", "known_error": "In our tests on 61 crystals, our DFT code and VASP agreed within 0.05 eV on a centre and 1 point on a share nine times in ten, but another choice of orbitals often changes a share by 10 to 60% of itself, and typically moves a centre by 0.1 eV, or by 0.3 for an early metal's d and 0.7 for a metal's p."}, "notes": ["Our DFT code projects the states on free atoms' orbitals, made orthogonal by Löwdin's method, and our own script averages over energy, so counts and shares are approximate.", "A shell's centre is the mean energy of the middle 80% of its filled states, over all its element's atoms, and its marks are the means around their 10% and 90% points. Its count includes its share of the bonds, so a formally empty shell has one too.", "In our tests against measurement (in arXiv:1505.05245 and arXiv:2007.11150), r²SCAN put the d states of Zn and Cd 1.6 to 3.2 eV too high.", "Energies are from the Fermi level, and states are counted down to −17 eV. A shell may have gaps between its marks, so its centre is a mean and needn't be a level. Weight in a distant band can pull a mark far out, and the centre too.", "Densities of states are of both spins, and are converged to about 5%, except beside narrow peaks and in dips. Those at the Fermi level are averaged over about 0.1 eV, so beside a steep edge they take in its tail."], "caution": "Some of these results are doubtful; see the notes after them.", "structure": {"cell": {"a": 5.036, "b": 8.326, "c": 13.134}, "sites": [["Zn", "2a", 0, 0, -0.0011], ["Zn", "2a", 0, 0, 0.4931], ["Zn", "2b", 0.5, 0, 0], ["Zn", "4c", 0.2494, 0, 0.3146], ["Zn", "4d", 0, 0.2496, 0.2436], ["Zn", "4e", 0.5, 0.2492, 0.2437], ["Zn", "8f", 0.2496, 0.2506, 1.0674], ["Ga", "2b", 0.5, 0, 0.4921], ["Ga", "4c", 0.2505, 0, 0.8207]], "relaxed_in": "r²SCAN", "starting_structure": "a calculated one from the Alexandria database"}, "values": {"filled_shells": {"Zn 3d": {"electrons_per_atom": 10.0, "centre_eV": -7.66, "lower_mark_eV": -8.3, "upper_mark_eV": -7.1}, "Ga 4s": {"electrons_per_atom": 1.4, "centre_eV": -6.85, "lower_mark_eV": -10.0, "upper_mark_eV": -2.2}, "Ga 4p": {"electrons_per_atom": 3.2, "centre_eV": -3.45, "lower_mark_eV": -8.0, "upper_mark_eV": -0.7}}, "states_at_the_fermi_level_per_eV_per_atom": 0.25, "mean_states_per_eV_per_atom_in_ranges_from_the_fermi_level": {"−1.5 to 0 eV": 0.31, "−0.3 to 0 eV": 0.26, "0 to 0.3 eV": 0.26, "0 to 1.5 eV": 0.25}, "shares_at_the_fermi_level_percent": {"Ga 4p": 28, "Ga 4s": 3, "Zn 3d": 2, "the rest": 67}, "states_at_the_fermi_level_per_eV_per_atom_of_its_element": {"Zn 3d": 0.006, "Ga 4s": 0.036, "Ga 4p": 0.38}}, "ground_state": {"method": "r²SCAN", "program": "our DFT code", "energy_above_hull_meV_per_atom": 28, "magnetic_order": "none"}, "notes_on_the_results": {"notes": ["Within 1.5 eV of the Fermi level the density of states, per eV and atom and averaged over about 0.1 eV, is highest (0.37) at −1.10 eV. Within 1.5 eV of the Fermi level it is lowest (0.23) at +0.55 eV.", "The rest of the states lies in shells that aren't named, such as most elements' outer s, or in no orbital, as between the atoms. At the Fermi level it is so large that the named shells are a poor description. Most metals' empty p shells aren't projected on, so their neighbours' counts and shares take in part of that weight.", "The remaining notes are on the crystal's structure and ground state.", "The crystal's relaxation moved far from the starting structure."]}, "run_times": {"this_property": ["Our DFT code, r²SCAN single point with density of states (16 atoms, 175 k-points, 1,300-point k-mesh for the density of states): 58 s on 16 vCPUs (AMD EPYC)."]}}